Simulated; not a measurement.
{"formula": "La2TaO4Cl3", "space_group": "Pmmn", "property": "electric field gradients and quadrupole couplings", "method": {"name": "r²SCAN", "program": "dft", "known_error": "In our tests on 74 crystals, 83 quadrupole couplings of various elements lay typically 10% from the measured ones, and within 25% four times in five, though small ones can be far off."}, "notes": ["The gradients are for atoms at rest. Vzz is the tensor's principal value of largest size. A coupling is the size of eQVzz/h, for the isotope's tabulated quadrupole moment Q (Stone, IAEA, INDC(NDS)-0833, 2021). A site's number counts its element's sites in the structure's order.", "Spin–orbit coupling is left out, which can move the gradients at and beside Ta. In our tests it moved some heavy elements' by next to nothing, and Bi's in Bi₂Se₃ by over half.", "The remaining notes are on the crystal's structure and ground state.", "In a wide-gap oxide of Ti, V, Nb, Ta, Mo or W, the gap in r²SCAN is typically 0 to 15% below the measured edge of absorption, by our tests."], "caution": "Some of these results are doubtful; see the notes after them.", "values": {"sites": {"La1": {"Vzz_1e21_V_per_m2": -25.7, "asymmetry": 0.41, "isotope": "139La", "quadrupole_coupling_size_MHz": 128, "highest_NQR_line_MHz": 27.0}, "La2": {"Vzz_1e21_V_per_m2": -26.4, "asymmetry": 0.32, "isotope": "139La", "quadrupole_coupling_size_MHz": 131, "highest_NQR_line_MHz": 27.9}, "La3": {"Vzz_1e21_V_per_m2": -26.8, "asymmetry": 0.34, "isotope": "139La", "quadrupole_coupling_size_MHz": 134, "highest_NQR_line_MHz": 28.3}, "La4": {"Vzz_1e21_V_per_m2": -18.9, "asymmetry": 0.9, "isotope": "139La", "quadrupole_coupling_size_MHz": 94.4, "highest_NQR_line_MHz": 18.4}, "Ta1": {"Vzz_1e21_V_per_m2": -9.92, "asymmetry": 0.17, "isotope": "181Ta", "quadrupole_coupling_size_MHz": 760, "highest_NQR_line_MHz": 162}, "Ta2": {"Vzz_1e21_V_per_m2": 11.1, "asymmetry": 0.7, "isotope": "181Ta", "quadrupole_coupling_size_MHz": 853, "highest_NQR_line_MHz": 173}, "O1": {"Vzz_1e21_V_per_m2": -1.52, "asymmetry": 0.58, "isotope": "17O", "quadrupole_coupling_size_MHz": 0.938, "highest_NQR_line_MHz": 0.266}, "O2": {"Vzz_1e21_V_per_m2": 1.87, "asymmetry": 0.12, "isotope": "17O", "quadrupole_coupling_size_MHz": 1.16, "highest_NQR_line_MHz": 0.346}, "O3": {"Vzz_1e21_V_per_m2": 1.9, "asymmetry": 0.13, "isotope": "17O", "quadrupole_coupling_size_MHz": 1.18, "highest_NQR_line_MHz": 0.352}, "O4": {"Vzz_1e21_V_per_m2": -1.66, "asymmetry": 0.64, "isotope": "17O", "quadrupole_coupling_size_MHz": 1.03, "highest_NQR_line_MHz": 0.289}, "O5": {"Vzz_1e21_V_per_m2": -1.54, "asymmetry": 0.18, "isotope": "17O", "quadrupole_coupling_size_MHz": 0.951, "highest_NQR_line_MHz": 0.283}, "O6": {"Vzz_1e21_V_per_m2": -1.83, "asymmetry": 0.54, "isotope": "17O", "quadrupole_coupling_size_MHz": 1.13, "highest_NQR_line_MHz": 0.323}, "O7": {"Vzz_1e21_V_per_m2": -1.65, "asymmetry": 0.6, "isotope": "17O", "quadrupole_coupling_size_MHz": 1.02, "highest_NQR_line_MHz": 0.289}, "Cl1": {"Vzz_1e21_V_per_m2": -7.61, "asymmetry": 0.08, "Vzz_axis": "along a", "isotope": "35Cl", "quadrupole_coupling_size_MHz": 15.0, "highest_NQR_line_MHz": 7.53}, "Cl2": {"Vzz_1e21_V_per_m2": -3.63, "asymmetry": 0.27, "Vzz_axis": "along c (towards a neighbouring La)", "isotope": "35Cl", "quadrupole_coupling_size_MHz": 7.18, "highest_NQR_line_MHz": 3.63}, "Cl3": {"Vzz_1e21_V_per_m2": 2.68, "asymmetry": 0.7, "Vzz_axis": "along c", "isotope": "35Cl", "quadrupole_coupling_size_MHz": 5.29, "highest_NQR_line_MHz": 2.86}, "Cl4": {"Vzz_1e21_V_per_m2": 1.28, "asymmetry": 0.17, "Vzz_axis": "towards a neighbouring La", "isotope": "35Cl", "quadrupole_coupling_size_MHz": 2.54, "highest_NQR_line_MHz": 1.27}, "Cl5": {"Vzz_1e21_V_per_m2": 2.51, "asymmetry": 0.15, "Vzz_axis": "at 46° to its shortest bond (to La)", "isotope": "35Cl", "quadrupole_coupling_size_MHz": 4.95, "highest_NQR_line_MHz": 2.48}, "Cl6": {"Vzz_1e21_V_per_m2": -2.25, "asymmetry": 0.72, "Vzz_axis": "at 76° to its shortest bond (to La)", "isotope": "35Cl", "quadrupole_coupling_size_MHz": 4.44, "highest_NQR_line_MHz": 2.4}}}, "structure": {"origin_choice": 2, "cell": {"a": 3.964, "b": 15.638, "c": 18.081}, "sites": [["La", "2a", 0.25, 0.25, 0.1324], ["La", "2a", 0.25, 0.25, 0.6556], ["La", "4e", 0.25, 0.0754, 0.386], ["La", "4e", 0.25, 0.5993, 0.1011], ["Ta", "2b", 0.25, 0.75, 0.5158], ["Ta", "4e", 0.25, 0.5581, 0.7968], ["O", "2a", 0.25, 0.25, 0.4911], ["O", "2b", 0.25, 0.75, 0.4097], ["O", "4e", 0.25, 0.0445, 0.8572], ["O", "4e", 0.25, 0.0507, 0.1981], ["O", "4e", 0.25, 0.5586, 0.6942], ["O", "4e", 0.25, 0.6477, 0.5687], ["O", "4e", 0.25, 0.6653, 0.8405], ["Cl", "2a", 0.25, 0.25, 0.3004], ["Cl", "2a", 0.25, 0.25, 0.8517], ["Cl", "2b", 0.25, 0.75, 0.9996], ["Cl", "4e", 0.25, 0.0636, 0.5618], ["Cl", "4e", 0.25, 0.0826, 0.0267], ["Cl", "4e", 0.25, 0.6324, 0.2734]], "relaxed_in": "r²SCAN", "starting_structure": "a calculated one from the Materials Project"}, "ground_state": {"method": "r²SCAN", "program": "dft", "energy_above_hull_meV_per_atom": 7, "magnetic_order": "none"}, "notes_on_the_results": {"notes": ["By Löwdin's projections, Cl1's p orbital along the axis of Vzz holds 1.93 electrons, and the two across it 1.80 each on average; Cl2's p orbital along the axis of Vzz holds 1.87 electrons, and the two across it 1.81 each on average; Cl3's p orbital along the axis of Vzz holds 1.78 electrons, and the two across it 1.83 each on average. These counts move charge from anions to cations, so they compare only between sites with like neighbours, and to about 0.03 electron. In our tests an imbalance of under 0.2 electron followed the gradient poorly.", "Where the asymmetry is near 1, Vzz's sign and axis say little."]}, "run_times": {"this_property": ["r²SCAN single point with electric field gradients (60 atoms, 32 k-points): 48 s on 16 vCPUs (Intel Xeon).", "r²SCAN single point (60 atoms, 32 k-points): 63 s on 16 vCPUs (Intel Xeon).", "Together these used 30 vCPU-minutes."]}}